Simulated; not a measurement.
{"formula": "Bi2Si2O7", "space_group": "C2/m", "property": "vacancy", "of": {"defect": "Bi vacancy", "charge": 0}, "method": {"name": "r²SCAN supercell, relaxed in a fixed cell", "program": "dft", "known_error": "In 25 pure metals the vacancy's energy was 0.3 eV from the measured one on average and up to 1.1 eV off, and five vacancies other than O's in compounds with a gap were 0.2 to 1.1 eV too low; no alloy or metallic compound was checked, and of magnetic compounds only two oxides, whose O vacancies were 0.3 and 0.9 eV too high."}, "notes": ["Only the neutral defect was calculated, though in a crystal with a gap a charged one may cost less.", "The values leave out spin–orbit coupling.", "The remaining notes are on the crystal's structure and ground state.", "With spin–orbit coupling a gap in r²SCAN is usually too narrow, so it needn't be nearer the real one than the gap without."], "structure": {"cell": {"a": 7.093, "b": 9.271, "c": 4.714, "beta": 99.98}, "sites": [["Bi", "4g", 0, 0.306, 0], ["Si", "4i", 0.2185, 0, 0.4285], ["O", "2c", 0, 0, 0.5], ["O", "4i", 0.3692, 0, 0.7355], ["O", "8j", 0.2503, 0.1455, 0.251]], "relaxed_in": "r²SCAN", "starting_structure": "a calculated one, made by putting other elements into a structure from the Materials Project or the Crystallography Open Database and relaxing it with the learned potential PET-OMat"}, "values": {"formation_energy_with_its_atom_put_in_its_element_eV": null, "element_as": null, "change_of_net_moment_muB": null}, "ground_state": {"method": "r²SCAN", "program": "dft", "energy_above_hull_meV_per_atom": 53, "magnetic_order": "none"}, "notes_on_the_results": {"notes": ["Its energy isn't settled. One Bi lies 7.1 Å away, about as far as the supercell reaches, yet its bond to one O, which is 6.6 Å from the defect, goes from 2.49 to 2.74 Å. So the distortion may be that of the defect and its copies together, and a lone one's may differ. The crystal itself has a lower form, into which the defect lets it relax. With the atom put back, the supercell of 88 atoms relaxes to 6 meV per atom under the crystal, or 0.51 eV in all. There O has moved furthest, by 0.38 Å, and to within 0.1 Å the space group is C2/c. In a supercell of 88 atoms that repeats every 10.8 Å, the calculation gave 6.20 eV for the vacancy, against rhombohedral Bi (space group R-3m). That is after 0.26 eV was taken off, by an estimate, for electrons or holes that crowd the bands. The vacancy is set against the supercell relaxed without it, which lies 0.51 eV under the undistorted crystal. A lone vacancy's energy in this crystal may be very different, so nothing here counts as a value. A learned potential (PET-OMat) gave DFT its first guess. Four further starting structures for DFT had a new bond between two of the vacancy's anions. One of those gave the lowest form, though those anions moved apart again. Its lead over the other forms may include the crystal's own gain.", "The remaining notes are on the crystal's structure and ground state.", "Without spin–orbit coupling, a wide gap in r²SCAN of an oxide of Bi is typically within about 10% of the measured edge of absorption."]}, "run_times": {"this_property": ["The learned potential PET-OMat, relaxations of a supercell with a vacancy (87 atoms, 1 defect position): 3.4 min on 16 vCPUs (AMD EPYC).", "r²SCAN relaxation in a fixed cell, 8 runs (4 k-points): from 43 s (87 atoms, 10 steps) to 2.8 min (87 atoms, 15 steps) on 16 vCPUs (Intel Xeon), summing to 13 min.", "r²SCAN single point, 15 runs: from 30 s (87 atoms, 4 k-points) to 2.0 min (87 atoms, 4 k-points, spin-polarised) on 16 vCPUs (Intel Xeon), summing to 19 min.", "r²SCAN single point, 2 runs (11 atoms): 11 s (32 k-points) and 18 s (128 k-points) on 4 vCPUs (Intel Xeon).", "Together these used 9.2 vCPU-hours.", "Its runs, timed or not, include those on the perfect crystal, but not any shared ones behind its element's energy."]}}